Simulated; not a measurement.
{"formula": "AlPS4", "space_group": "I222", "property": "Seebeck coefficient against doping and temperature", "of": {"carriers": "electrons"}, "method": {"name": "Boltzmann equation at a constant relaxation time, on HSE06's bands with spin–orbit coupling, as our own script fitted them to its levels and r²SCAN's", "program": "The DFT code and BoltzTraP2 26.3.1", "known_error": "In our only tests with gaps over 1 eV in r²SCAN, on three oxides and TiCoSb, whose gaps reach 2.2 eV, it fell short of all 14 measured coefficients, typically by a third."}, "notes": ["BoltzTraP2 interpolated the bands from 192 k-points that symmetry leaves distinct, and misses further points near the edges by about 1 meV.", "Each mass is that of one parabolic band with as many electrons and the same conductivity or Seebeck coefficient.", "The values without an axis are for grains of all orientations side by side.", "While one sign of carrier conducts, the coefficient depends on how the relaxation time changes with energy, and not on its length. The second set of values has scattering in proportion to the density of states, which in doped crystals missed measurements by more, nearly always falling short, and sometimes had the wrong sign.", "The highest power factor is sought among the dopings of 10¹⁷ to 10²¹ per cm³ that give the coefficient the carriers' own sign, and leave the Fermi level within 0.5 eV of the gap.", "Doping only moves the Fermi level in the static crystal's bands, which is crude at 10²¹ per cm³. Phonon drag and polarons are left out, and whether the crystal can be so doped or so heated isn't calculated.", "The remaining notes are on the crystal's structure and ground state.", "The gap in r²SCAN+rVV10 is typically 20 to 30% too narrow, by our tests."], "values": {"net_doping_per_cm3": [1e+18, 1e+19, 1e+20, 1e+21], "seebeck_coefficient_microvolt_per_K": {"300 K": [-516, -320, -139, -36], "600 K": [-605, -408, -216, -76], "900 K": [-662, -464, -271, -113]}, "seebeck_coefficient_with_scattering_by_density_of_states_microvolt_per_K": {"300 K": [-470, -275, -103, -6], "600 K": [-554, -357, -168, -19], "900 K": [-602, -404, -210, -42]}, "seebeck_coefficient_by_axis_microvolt_per_K": {"a": {"300 K": [-537, -340, -156, -48], "600 K": [-632, -434, -242, -102], "900 K": [-698, -500, -306, -148]}, "b": {"300 K": [-515, -319, -138, -33], "600 K": [-603, -405, -214, -67], "900 K": [-656, -458, -263, -98]}, "c": {"300 K": [-512, -315, -135, -34], "600 K": [-599, -401, -210, -71], "900 K": [-655, -457, -263, -106]}}, "conductivity_over_relaxation_time_1e18_per_ohm_m_s": {"300 K": [0.028, 0.28, 2.7, 22], "600 K": [0.026, 0.26, 2.5, 21], "900 K": [0.024, 0.24, 2.3, 19]}, "conductivity_over_relaxation_time_by_axis_1e18_per_ohm_m_s": {"a": {"300 K": [0.01, 0.1, 1.1, 13], "600 K": [0.011, 0.11, 1.2, 13], "900 K": [0.012, 0.12, 1.2, 13]}, "b": {"300 K": [0.029, 0.29, 2.9, 22], "600 K": [0.027, 0.27, 2.7, 21], "900 K": [0.024, 0.24, 2.4, 18]}, "c": {"300 K": [0.043, 0.43, 4.1, 30], "600 K": [0.039, 0.39, 3.8, 28], "900 K": [0.034, 0.34, 3.3, 26]}}, "fermi_level_above_the_conduction_band_bottom_eV": {"300 K": [-0.09, -0.03, 0.05, 0.27], "600 K": [-0.24, -0.12, 0.02, 0.26], "900 K": [-0.41, -0.23, -0.04, 0.23]}, "conductivity_mass_in_electron_masses": {"300 K": [1.0, 1.0, 1.1, 1.3], "600 K": [1.1, 1.1, 1.1, 1.4], "900 K": [1.2, 1.2, 1.2, 1.5]}, "seebeck_mass_in_electron_masses": {"300 K": [1.2, 1.2, 1.2, 1.2], "600 K": [1.2, 1.2, 1.2, 1.3], "900 K": [1.2, 1.2, 1.2, 1.4]}, "highest_power_factor_over_relaxation_time_1e10_W_per_m_K2_s": {"300 K": 5.2, "600 K": 14, "900 K": 24}, "doping_at_that_power_factor_per_cm3": {"300 K": 1e+20, "600 K": 3e+20, "900 K": 7e+20}, "seebeck_coefficient_at_that_power_factor_microvolt_per_K": {"300 K": -136, "600 K": -139, "900 K": -135}, "gap_of_these_bands_eV": 3.55}, "structure": {"cell": {"a": 5.652, "b": 5.681, "c": 9.124}, "sites": [["Al", "2a", 0, 0, 0], ["P", "2b", 0.5, 0, 0], ["S", "8k", 0.2233, 0.2941, 0.3765]], "relaxed_in": "r²SCAN+rVV10", "starting_structure": "a calculated one from the Materials Project"}, "ground_state": {"method": "r²SCAN+rVV10", "program": "dft", "energy_above_hull_meV_per_atom": 10, "magnetic_order": "none"}, "notes_on_the_results": {"notes": ["The bands are r²SCAN's, corrected by a fit to HSE06's own levels at 59 k-points. Near the edges the fit misses a point that is left out of it by about 1 meV, on average.", "The bands have a gap of 3.55 eV, against a gap of 2.78 eV in r²SCAN with spin–orbit coupling.", "Within 0.3 eV of their bottom, the conduction bands have minima at the zone-boundary point k = (0, 0, 1) (one valley). Here k is in the reciprocal axes of the conventional cell. Valleys with a barrier of under 15 meV between them count as one.", "The remaining notes are on the crystal's structure and ground state.", "The crystal lies 10 meV per atom above another structure of this formula, one built by analogy with a form of GaPS₄, in space group P2_1/c."]}, "run_times": {"this_property": ["r²SCAN single point, 2 runs (6 atoms): 5 s (72 k-points) and 7 s (245 k-points) on 4 vCPUs (AMD EPYC).", "r²SCAN single point with band energies, 3 runs (6 atoms, 72 k-points): from 6 s (bands at 20 k-points) to 8 s (bands at 74 k-points) on 4 vCPUs (AMD EPYC), summing to 20 s.", "r²SCAN+SOC single point with band energies, 3 runs (6 atoms, 72 k-points): from 8 s (bands at 48 k-points) to 18 s (bands at 153 k-points) on 16 vCPUs (AMD EPYC), summing to 34 s.", "r²SCAN+SOC single point with band energies (6 atoms, 72 k-points, bands at 11 k-points): 12 s on 4 vCPUs (AMD EPYC).", "Gaussian-process model of a hybrid's correction to the bands, 3 runs: 1 to 2 s each on 4 vCPUs (AMD EPYC), summing to 4 s.", "HSE06+SOC single point with band energies, 2 runs (6 atoms, 32 k-points, light settings): 40 s (bands at 20 k-points) and 47 s (bands at 28 k-points) on 16 vCPUs (AMD EPYC).", "BoltzTraP2, band interpolation and Boltzmann transport (6 atoms, 12 bands, 192 irreducible k-points): 6 s on 4 vCPUs (AMD EPYC).", "BoltzTraP2, band interpolation and search for valleys (6 atoms, 12 bands, 192 irreducible k-points): 3 s on 4 vCPUs (AMD EPYC).", "Together these used 36 vCPU-minutes."]}}